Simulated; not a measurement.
{"formula": "Ag2SnAsTe4", "space_group": "P2/m", "property": "electric field gradients and quadrupole couplings", "method": {"name": "r²SCAN+rVV10", "program": "dft", "known_error": "In our tests on 74 crystals, 83 quadrupole couplings of various elements lay typically 10% from the measured ones, and within 25% four times in five, though small ones can be far off."}, "notes": ["Spin–orbit coupling is left out, which can move the gradients at and beside Sn and Te. In our tests it moved some heavy elements' by next to nothing, and Bi's in Bi₂Se₃ by over half."], "caution": "Some of these results are doubtful; see the notes after them.", "structure": {"cell": {"a": 7.277, "b": 4.196, "c": 7.273, "beta": 109.43}, "sites": [["Ag", "1a", 0, 0, 0], ["Ag", "1e", 0.5, 0.5, 0], ["Sn", "1f", 0, 0.5, 0.5], ["As", "1g", 0.5, 0, 0.5], ["Te", "2m", 0.2597, 0, 0.7573], ["Te", "2n", 0.2579, 0.5, 0.2496]], "relaxed_in": "r²SCAN+rVV10", "starting_structure": "a calculated one from the Alexandria database"}, "values": {"sites": null}, "ground_state": {"method": "r²SCAN+rVV10", "program": "dft", "energy_above_hull_meV_per_atom": 21, "magnetic_order": "none"}, "notes_on_the_results": {"notes": ["The gradients are for atoms at rest. Vzz is the tensor's principal value of largest size, in 10²¹ V/m², and η its asymmetry. C_Q is the size of eQVzz/h, for ⁷⁵As, which has spin 3/2 and Q = +311 mb (Stone, IAEA, INDC(NDS)-0833, 2021). A site's number counts its element's sites in the structure's order. None is given as a value, since a gradient at As didn't settle.", "The gradient at As didn't settle, since its Vzz of about −0.64 changes by 0.23 on a coarser mesh of k-points.", "Vzz at other sites: Ag1 −0.37, Ag2 +0.29, Sn +0.72 (with η = 0.87, so of unsure sign), Te1 +7.97, Te2 −7.87.", "At another element's site that isn't called unsure, a coarser mesh of k-points may change the gradient by up to a quarter, or by 0.04 × 10²¹ V/m² where it is small."]}, "run_times": {"this_property": ["r²SCAN+rVV10 single point with electric field gradients, 2 runs (8 atoms): 22 s (960 k-points) and 40 s (1,936 k-points) on 16 vCPUs (AMD EPYC)."]}}